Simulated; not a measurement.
{"formula": "MgAg3Zn", "space_group": "C2/c", "property": "Bader charges", "method": {"name": "r²SCAN, with Bader's analysis of the density", "program": "our DFT code", "known_error": "In our tests on over 100 crystals, our DFT code's and VASP's mean charges of an element differed by 0.01 e in the median, and by about 0.3 e at most, in perchlorates, where our DFT code's match a calculation with all the electrons."}, "notes": ["Sites are numbered by element in the order of the structure's list, and are given only where an element's atoms differ by 0.05 e or more.", "A Bader charge is not an oxidation state: in a salt it's usually smaller, and in an alloy it also counts how the atoms share the space.", "Our own script averages the atoms' charges, and gives any maximum of the density on a bond between two like atoms of a non-metal or metalloid to those atoms.", "Electrons between the atoms, as in an electride, count as an atom's unless the density has a maximum there."], "structure": {"cell": {"a": 4.824, "b": 14.77, "c": 4.826, "beta": 103.09}, "sites": [["Mg", "4e", 0, 0.1506, 0.25], ["Ag", "4e", 0, 0.552, 0.25], ["Ag", "4e", 0, 0.7493, 0.25], ["Ag", "4e", 0, 0.9462, 0.25], ["Zn", "4e", 0, 0.354, 0.25]], "relaxed_in": "r²SCAN", "starting_structure": "a calculated one from the Alexandria database"}, "values": {"mean_charges_e": {"Mg": 1.58, "Ag": -0.54, "Zn": 0.04}, "charges_of_unlike_sites_e": {"Ag1": -0.39, "Ag2": -0.75, "Ag3": -0.49}, "mean_basin_volumes_Å3": {"Mg": 6.0, "Ag": 20.7, "Zn": 15.7}}, "ground_state": {"method": "r²SCAN", "program": "our DFT code", "energy_above_hull_meV_per_atom": 17, "magnetic_order": "none"}, "notes_on_the_results": {"notes": ["The remaining notes are on the crystal's structure and ground state.", "The crystal's relaxation began in space group P-1 with 10 atoms in the primitive cell, and ended within 0.03 Å of the higher symmetry of space group C2/c."]}, "run_times": {"this_property": ["Our DFT code, r²SCAN single point with Bader charges (10 atoms, 540 k-points): 14 s on 16 vCPUs (AMD EPYC)."]}}